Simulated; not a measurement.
{"formula": "TiPd3", "space_group": "P6_3/mmc", "property": "core-level shift in X-ray photoemission", "of": {"line": "Pd 3d", "reference": "palladium, in space group 225"}, "method": {"name": "r²SCAN without spin–orbit coupling, with a core electron lifted to the Fermi level on one atom in a supercell of 48 atoms, and the valence electrons relaxed (ΔSCF). Our own script subtracts the reference crystal's result", "program": "VASP 6.6.1", "known_error": "In our tests on 43 lines of metals it missed the measured shifts by 0.3 eV on average, and Pd's and Pt's in intermetallics were about 0.6 too high."}, "notes": ["The sites of Pd are numbered as the structure lists them, and a value without a site is the mean over its atoms.", "A positive shift is a higher binding energy than the reference's. The initial-state part is from the level's depth in the ground state, and the screening part is positive where the hole is screened less well than in the reference. Satellites, vibrations and surfaces are left out.", "The level's depth is from the crystal's own cell, and the screening part from two runs of the supercell with the same settings, with the hole and without. There the hole's atom is a species of its own, and the others may have softer PAW files.", "The reference was calculated at its measured structure."], "values": {"binding_energy_from_the_fermi_level_eV": 336.5, "binding_energy_shift_eV": 1.42, "initial_state_part_eV": 0.92, "screening_part_eV": 0.49, "binding_energy_from_the_fermi_level_by_site_eV": {"Pd1": 336.48, "Pd2": 336.51}, "binding_energy_shift_by_site_eV": {"Pd1": 1.4, "Pd2": 1.43}, "initial_state_part_by_site_eV": {"Pd1": 0.91, "Pd2": 0.94}, "screening_part_by_site_eV": {"Pd1": 0.49, "Pd2": 0.49}, "counted_from": "the Fermi level", "reference_counted_from": "the Fermi level"}, "structure": {"cell": {"a": 5.506, "c": 8.993}, "sites": [["Ti", "2a", 0, 0, 0], ["Ti", "2c", "1/3", "2/3", 0.25], ["Pd", "6g", 0.5, 0, 0], ["Pd", "6h", 0.8336, 0.6672, 0.25]], "relaxed_in": "r²SCAN", "starting_structure": "a calculated one from the Materials Project"}, "ground_state": {"method": "r²SCAN", "program": "our DFT code", "energy_above_hull_meV_per_atom": 0, "magnetic_order": "none"}, "run_times": {"this_property": ["VASP, r²SCAN ground state with its core levels, 2 runs: 15 s (1 atom, 24×24×24 k-mesh) and 10 min (16 atoms, 486 k-points) on 16 vCPUs (AMD EPYC).", "VASP, r²SCAN ΔSCF core-level binding energy from a ground state and a core-hole run, 3 runs (4×4×4 k-mesh): from 4.9 min (27 atoms) to 25 min (48 atoms) on 16 vCPUs (AMD EPYC), summing to 55 min.", "Together these used 17 vCPU-hours.", "Its runs, timed or not, include those on its reference."]}}